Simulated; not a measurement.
{"material": "amorphous SiO₂/largely crystalline HfO₂ with an oxide layer of 75% Ta and 25% Be", "family": "dipole layers between amorphous silica and largely crystalline hafnia", "design": {"dopant": "Ta", "codopant": "Be", "share": 25}, "added_cations_1e14_per_cm2": {"Be": 1.81, "Ta": 5.44}, "method": "Learned potentials made this structure. NEP89 quenched the two films, and PET-MAD relaxed them, and then, with every mass set to 25 u, melted the middle of the stack at 5000 K, held it at 3200 K for 4.5 ps, cooled it to 1400 K in 9 ps and then to 100 K, and relaxed it. r²SCAN at 500 eV (PAW, Γ point, dipole correction) then relaxed it for up to 12 steps, towards 0.12 eV/Å. Atoms tagged 0 stayed where the potentials put them, and those tagged 2 moved as one body. The undoped stacks' and crystalline oxides' values were calculated beforehand in the DFT code, with the same PAW files. A threshold shift is the vacuum step of a blank, which is the same stack with a layer of HfO₂, less this stack's.", "check_against_measurements": "This method missed its check: for six elements, differences between mean shifts were 0.32 V off, where 0.25 was allowed and predicting no change gives 0.44. That supports a large change's direction, and not its size. The other quantities are unchecked. No measured shift was compared for Be.", "limits": "There is no silicon channel, gate metal or fixed charge, and the layer was put at the interface by hand. The potentials have no explicit long-range electrostatics. PET-MAD's energies favour large dipoles more than r²SCAN's do, so it probably exaggerates differences between layers. The slab's free faces can set its gap. The melt's height is fixed by an assumed volume for each oxide, which the added thickness mostly repeats.", "note": "This is one small glass. Its step scatters from glass to glass by 0.6 to 1.2 V, depending on the layer, so only the mean of many is a prediction. A state's shares are as the DFT code divides it among the atoms, and another division would give other shares.", "zero_of_the_shifts": "The blank only adds HfO₂ to HfO₂, which should shift nothing, yet its vacuum step lies 0.26 ± 0.05 V from that of the stack with no layer, for an unknown cause. So the zero of these shifts is unsure by about that much, and those from the blank were mostly more negative than the measured ones. This layer's mean shift is negative from the blank and positive from the stack with no layer, so the calculation doesn't show which way it moves a threshold.", "threshold_shift_of_all_cells_V": {"mean": -0.051, "standard_error": 0.069, "cells": 128, "mean_from_the_stack_with_no_layer": 0.214}, "r2SCAN": {"vacuum_step_hafnia_less_silica_eV": -0.64, "slab_gap_eV": 4.113, "highest_filled_state_shares": {"O": 0.95, "Si": 0.0, "Hf": 0.05, "Be": 0.0, "Ta": 0.0}, "lowest_empty_state_shares": {"O": 0.36, "Si": 0.0, "Hf": 0.05, "Be": 0.01, "Ta": 0.58}, "threshold_shift_V": -1.215, "largest_force_left_eV_per_angstrom": 0.599, "dopants": {"Be": {"effective_coordination_number": 3.4, "oxygen_bond_angstrom": 1.61, "share_of_its_oxygens_on_Si": 0.29, "share_of_its_oxygens_on_Hf": 0.29}, "Ta": {"effective_coordination_number": 4.6, "oxygen_bond_angstrom": 1.917, "share_of_its_oxygens_on_Si": 0.04, "share_of_its_oxygens_on_Hf": 0.65}}, "Si_O_Si_bridges": 43, "oxygens_on_one_Si": 10, "O_O_bonds": 0}, "structure_from_the_learned_potentials": {"cell_angstrom": [10.5, 10.5, 29.0], "elements": "O O O O O O O O O O Si O O Si O Si O Si Si Si O O Si O Si Si O O O O O O O O O Si Si Si Si O O O O Si Si Si Si O O O O O O Si O Si Si Si O Si Si O O O Si O O O O O O O Hf O O Hf O O O Hf Hf O Hf O Hf Hf Hf Hf O Hf O O Hf O O O Hf Hf Hf O O O O O O O O O O O O Hf Hf O Hf Hf O O O Hf O O Hf O O O O O Hf O O O O O O Hf O O Hf O O O O Hf O O O Be O O Ta Ta Ta O O Ta O O O Be O O O O O O O Ta Ta", "tags": "0000001010011001100101110011100000010111111100110101001010111010101111111112112222111122112121221122222111122212112212111111212121221221221122221111111111111111111111111", "positions_angstrom": [[5.554, 1.892, 6.086], [6.562, 4.452, 5.578], [10.26, 9.547, 7.523], [0.335, 1.472, 8.642], [4.855, 10.169, 7.45], [3.696, 0.195, 5.11], [9.256, 4.79, 11.427], [0.95, 10.071, 5.196], [1.38, 1.262, 11.904], [6.982, 8.707, 7.551], [5.445, 3.518, 6.38], [5.902, 10.439, 16.064], [5.701, 1.843, 10.996], [2.313, 3.588, 6.014], [0.058, 5.784, 7.789], [3.462, 7.244, 9.433], [1.767, 9.281, 12.322], [0.138, 5.9, 6.174], [1.889, 1.726, 8.246], [2.5, 0.154, 16.823], [4.656, 7.613, 8.355], [1.96, 7.339, 8.754], [3.365, 9.094, 12.058], [8.168, 3.731, 9.328], [2.177, 0.62, 5.57], [10.296, 10.442, 8.852], [6.765, 4.265, 12.41], [0.234, 3.034, 10.44], [8.525, 2.121, 11.418], [8.821, 9.131, 5.492], [3.919, 3.954, 5.922], [5.776, 3.847, 7.97], [0.394, 7.495, 5.824], [2.238, 0.575, 7.178], [6.264, 9.827, 5.31], [5.634, 0.239, 10.979], [7.304, 8.705, 5.938], [1.694, 2.472, 10.898], [0.644, 6.44, 9.15], [10.239, 6.948, 12.583], [8.831, 0.123, 9.61], [6.34, 5.478, 10.067], [3.522, 8.259, 10.676], [2.542, 5.222, 11.141], [7.601, 5.665, 6.02], [6.919, 4.729, 8.774], [8.551, 0.458, 11.185], [4.276, 10.406, 11.782], [7.612, 5.646, 7.642], [3.649, 5.75, 10.049], [9.173, 5.46, 5.573], [9.727, 10.282, 12.067], [2.057, 3.175, 7.561], [10.387, 9.056, 5.98], [0.781, 9.859, 10.008], [5.102, 0.3, 5.966], [6.564, 5.705, 11.682], [5.566, 8.991, 8.316], [1.173, 5.427, 10.287], [0.784, 10.289, 11.591], [9.178, 3.429, 10.577], [7.103, 7.134, 5.483], [5.392, 6.393, 12.505], [1.957, 2.213, 5.147], [9.316, 6.409, 11.37], [1.336, 4.87, 5.664], [5.796, 9.705, 9.745], [7.788, 6.797, 11.719], [2.585, 6.024, 12.519], [9.848, 7.056, 9.958], [2.596, 1.825, 9.681], [7.107, 0.006, 11.804], [3.989, 6.618, 13.816], [9.868, 4.154, 18.905], [3.295, 0.37, 15.496], [1.332, 7.242, 22.358], [2.652, 2.616, 14.552], [8.269, 6.884, 20.286], [8.332, 5.877, 23.834], [10.082, 4.577, 23.463], [4.834, 1.993, 22.361], [4.834, 5.874, 23.83], [9.942, 6.114, 19.509], [8.369, 1.809, 20.242], [6.528, 2.377, 12.778], [3.165, 5.798, 19.806], [6.58, 9.826, 23.46], [6.585, 4.581, 23.461], [8.854, 6.01, 15.147], [6.686, 0.274, 19.726], [6.581, 8.354, 22.068], [1.47, 1.811, 20.204], [1.331, 1.992, 22.362], [8.188, 5.911, 18.048], [1.331, 8.682, 23.883], [8.33, 0.624, 23.838], [4.292, 5.555, 16.9], [10.056, 0.335, 19.826], [10.08, 9.828, 23.461], [3.083, 3.103, 22.077], [10.082, 3.104, 22.075], [8.329, 8.683, 23.88], [4.836, 3.434, 23.887], [6.986, 8.049, 15.947], [7.005, 1.463, 18.049], [4.651, 4.846, 18.857], [1.312, 7.084, 20.155], [4.829, 0.624, 23.833], [10.082, 8.353, 22.071], [3.082, 8.355, 22.071], [4.243, 7.342, 15.814], [8.332, 7.242, 22.356], [1.207, 3.108, 18.397], [1.066, 9.835, 16.839], [4.831, 7.242, 22.356], [3.083, 4.577, 23.463], [5.84, 6.858, 17.824], [1.333, 5.873, 23.831], [0.224, 3.755, 14.006], [5.304, 8.718, 16.948], [5.202, 1.924, 14.08], [1.729, 4.466, 19.694], [1.555, 8.239, 18.319], [0.462, 3.328, 16.439], [8.333, 3.434, 23.888], [8.465, 9.78, 19.674], [10.079, 5.825, 21.875], [5.782, 9.388, 18.781], [8.332, 1.991, 22.363], [3.325, 9.642, 17.891], [1.331, 3.431, 23.89], [3.074, 0.576, 21.876], [4.805, 1.316, 20.144], [3.082, 5.826, 21.877], [10.078, 0.575, 21.878], [3.006, 0.562, 19.714], [4.832, 8.682, 23.884], [6.579, 0.576, 21.877], [6.485, 5.961, 19.584], [4.847, 6.97, 20.337], [1.329, 0.623, 23.835], [6.584, 5.826, 21.873], [6.585, 3.104, 22.074], [3.08, 9.829, 23.461], [3.856, 8.522, 13.444], [10.064, 1.688, 18.365], [7.975, 1.922, 14.328], [3.8, 1.567, 14.64], [8.375, 2.907, 16.591], [1.343, 6.127, 15.068], [7.41, 6.311, 16.411], [9.794, 2.56, 15.066], [8.372, 2.939, 18.609], [2.609, 3.646, 11.504], [2.463, 1.458, 17.869], [1.928, 4.116, 15.226], [2.603, 4.202, 17.082], [3.684, 4.957, 14.974], [8.738, 0.009, 16.28], [10.3, 10.081, 15.74], [10.232, 8.681, 14.969], [1.31, 9.742, 19.686], [0.127, 0.972, 14.944], [2.971, 6.84, 18.074], [6.114, 5.049, 16.014], [7.149, 4.032, 19.428], [10.44, 7.248, 17.956], [7.327, 1.078, 16.109], [10.313, 6.964, 14.457]]}, "structure_after_r2SCAN": {"cell_angstrom": [10.5, 10.5, 29.0], "elements": "O O O O O O O O O O Si O O Si O Si O Si Si Si O O Si O Si Si O O O O O O O O O Si Si Si Si O O O O Si Si Si Si O O O O O O Si O Si Si Si O Si Si O O O Si O O O O O O O Hf O O Hf O O O Hf Hf O Hf O Hf Hf Hf Hf O Hf O O Hf O O O Hf Hf Hf O O O O O O O O O O O O Hf Hf O Hf Hf O O O Hf O O Hf O O O O O Hf O O O O O O Hf O O Hf O O O O Hf O O O Be O O Ta Ta Ta O O Ta O O O Be O O O O O O O Ta Ta", "tags": "0000001010011001100101110011100000010111111100110101001010111010101111111112112222111122112121221122222111122212112212111111212121221221221122221111111111111111111111111", "positions_angstrom": [[5.554, 1.892, 6.086], [6.562, 4.452, 5.578], [10.26, 9.547, 7.523], [0.335, 1.472, 8.642], [4.855, 10.169, 7.45], [3.696, 0.195, 5.11], [9.272, 4.758, 11.371], [0.95, 10.071, 5.196], [1.416, 1.25, 11.88], [6.982, 8.707, 7.551], [5.445, 3.518, 6.38], [6.332, 10.018, 15.969], [5.727, 1.798, 11.177], [2.313, 3.588, 6.014], [0.058, 5.784, 7.789], [3.465, 7.252, 9.433], [1.809, 9.262, 12.299], [0.138, 5.9, 6.174], [1.889, 1.726, 8.246], [2.966, -0.211, 16.669], [4.656, 7.613, 8.355], [1.954, 7.378, 8.771], [3.406, 9.003, 12.119], [8.181, 3.706, 9.276], [2.177, 0.62, 5.57], [10.296, 10.442, 8.852], [6.871, 4.237, 12.446], [0.273, 3.023, 10.411], [8.563, 2.088, 11.337], [8.821, 9.131, 5.492], [3.919, 3.954, 5.922], [5.776, 3.847, 7.97], [0.394, 7.495, 5.824], [2.238, 0.575, 7.178], [6.264, 9.827, 5.31], [5.681, 0.187, 11.066], [7.304, 8.705, 5.938], [1.728, 2.452, 10.875], [0.648, 6.454, 9.139], [10.359, 6.848, 12.508], [8.832, 0.088, 9.584], [6.378, 5.445, 10.092], [3.567, 8.238, 10.694], [2.561, 5.193, 11.05], [7.601, 5.665, 6.02], [6.919, 4.729, 8.774], [8.6, 0.414, 11.158], [4.389, 10.289, 11.941], [7.612, 5.646, 7.642], [3.658, 5.731, 9.963], [9.173, 5.46, 5.573], [9.78, 10.265, 12.04], [2.057, 3.175, 7.561], [10.387, 9.056, 5.98], [0.807, 9.856, 9.983], [5.102, 0.3, 5.966], [6.602, 5.669, 11.708], [5.566, 8.991, 8.316], [1.181, 5.387, 10.218], [0.838, 10.272, 11.57], [9.212, 3.412, 10.503], [7.103, 7.134, 5.483], [5.37, 6.317, 12.46], [1.957, 2.213, 5.147], [9.341, 6.379, 11.355], [1.336, 4.87, 5.664], [5.779, 9.739, 9.747], [7.826, 6.765, 11.756], [2.579, 5.996, 12.416], [9.844, 7.054, 9.943], [2.624, 1.786, 9.662], [7.188, -0.06, 11.8], [3.984, 6.445, 13.83], [10.352, 3.714, 18.654], [3.714, 0.061, 15.333], [1.934, 6.815, 22.187], [3.145, 2.289, 14.3], [8.926, 6.426, 20.126], [8.933, 5.45, 23.662], [10.684, 4.15, 23.291], [5.436, 1.566, 22.19], [5.436, 5.447, 23.659], [10.649, 5.624, 19.358], [8.929, 1.406, 20.064], [6.791, 2.34, 12.813], [3.754, 5.4, 19.628], [7.182, 9.399, 23.289], [7.186, 4.154, 23.29], [9.441, 5.667, 15.05], [7.231, -0.116, 19.548], [7.182, 7.927, 21.897], [2.073, 1.491, 20.027], [1.933, 1.565, 22.191], [8.762, 5.54, 17.896], [1.932, 8.255, 23.712], [8.932, 0.197, 23.666], [4.848, 5.125, 16.726], [10.611, -0.058, 19.64], [10.682, 9.401, 23.29], [3.685, 2.676, 21.905], [10.684, 2.677, 21.903], [8.931, 8.256, 23.709], [5.437, 3.007, 23.716], [7.545, 7.686, 15.891], [7.497, 1.065, 17.834], [5.115, 4.366, 18.661], [1.926, 6.771, 20.012], [5.43, 0.197, 23.662], [10.684, 7.926, 21.9], [3.684, 7.928, 21.9], [4.755, 6.983, 15.7], [8.933, 6.815, 22.184], [1.723, 2.732, 18.218], [1.516, 9.512, 16.712], [5.433, 6.815, 22.185], [3.685, 4.15, 23.292], [6.383, 6.404, 17.69], [1.934, 5.446, 23.66], [0.67, 3.494, 13.91], [5.842, 8.296, 16.87], [5.819, 1.668, 14.413], [2.047, 4.3, 19.418], [2.131, 7.847, 18.187], [1.0, 2.882, 16.262], [8.935, 3.008, 23.716], [9.025, 9.402, 19.43], [10.681, 5.398, 21.704], [6.242, 8.984, 18.721], [8.934, 1.564, 22.191], [3.834, 9.264, 17.689], [1.933, 3.004, 23.719], [3.676, 0.149, 21.705], [5.385, 0.947, 19.99], [3.684, 5.4, 21.705], [10.679, 0.148, 21.706], [3.582, 0.196, 19.536], [5.433, 8.255, 23.713], [7.181, 0.149, 21.705], [7.142, 5.561, 19.444], [5.448, 6.519, 20.165], [1.931, 0.196, 23.664], [7.185, 5.399, 21.702], [7.186, 2.677, 21.902], [3.682, 9.402, 23.29], [3.781, 8.358, 13.512], [10.604, 1.28, 18.172], [8.427, 1.76, 14.085], [4.291, 1.275, 14.623], [8.872, 2.55, 16.41], [1.985, 5.863, 14.877], [7.946, 5.924, 16.287], [10.252, 2.196, 14.899], [8.876, 2.501, 18.405], [2.661, 3.625, 11.436], [2.996, 1.088, 17.715], [2.42, 3.754, 15.047], [3.113, 3.815, 16.893], [4.185, 4.602, 14.78], [9.105, -0.212, 15.905], [10.738, 9.774, 15.575], [10.708, 8.318, 14.905], [1.889, 9.398, 19.532], [0.607, 0.621, 14.721], [3.574, 6.481, 17.925], [6.67, 4.629, 15.879], [7.666, 3.622, 19.227], [11.098, 6.748, 17.784], [7.632, 0.807, 15.825], [10.84, 6.644, 14.323]]}, "run_times": ["melt and quench of 2 cells with the learned potential PET-MAD, 64 runs (169 atoms): 2,091 to 5,476 s each on 4 vCPUs (AMD EPYC, Intel Xeon).", "r²SCAN relaxation, 128 runs (169 atoms): 141 to 1,250 s each on 16 vCPUs (AMD EPYC, Intel Xeon).", "HSE06 single point, 4 runs (169 atoms): 439 to 1,078 s each on 16 vCPUs (AMD EPYC, Intel Xeon)."]}